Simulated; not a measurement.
{"material": "amorphous Al₁O₀.₃₃N₀.₇₈ on Si", "family": "amorphous insulators on silicon, germanium and other cubic channels", "design": {"channel": "Si", "host": "Al", "guest": null, "share": 0.3, "nitrogen": 0.7}, "what": "one periodic stack of amorphous Al₁O₀.₃₃N₀.₇₈ and Si(001), with two interfaces", "formula": "Al74N66O28Si88", "method": "A stack is periodic, with two abrupt interfaces on Si(001), and has no native oxide, interlayer, hydrogen or fixed charge. The insulator has just enough extra anions to take the electrons of the faces' cut bonds. The insulator was melted and quenched between the faces by the learned potential PET-MAD, with every mass set to 25 u, under restraints that keep the channel whole, its back bonds free of anions, the anions apart and the film unpolarised. Then r²SCAN relaxed it for up to about eight steps at one k-point, with the channel's inner planes held, and lined up the two sides by the potentials at their atoms. The insulator's edges are medians over 6 cells of the glass alone, which PET-MAD quenched and r²SCAN relaxed. They are from PBE0 with 1/ε∞ of exact exchange, in one snapshot of PET-MAD's zero-point and 300 K vibrations. The channel's edges are HSE06's at r²SCAN's lattice, with the valence edge raised as spin–orbit coupling raises r²SCAN's. The code is our DFT code, but for the channel's lattice and spin–orbit shift and the glass's ε∞, which are VASP's.", "check_against_measurements": {"summary": "This method failed its check, against internal photoemission from one group on 12 channels and photoemission from seven groups on silicon. Between channels, a change in the insulator's conduction edge over the channel's valence edge was 0.68 eV off (root mean square), where 0.5 was allowed and predicting no change gives 0.70. A change of insulator was 0.69 eV off for electrons, against 0.64, and 0.87 for holes, against 0.92. Without silica, both were about twice as far off as predicting no change. Against internal photoemission, the conduction edges of insulators other than silica lay 0.5 eV too low on silicon, on average, and 0.5 eV too high on germanium. Barriers for holes were 0.7 eV too high on average, and Al₂O₃'s and HfO₂'s on silicon 0.9 to 2.3 eV too high. Nine of the alloy channels weren't compared, SiGe among them. The channel's gap, which the barrier for electrons subtracts, is unchecked, as are the density, the permittivity and the bonds.", "properties": {}}, "caveats": ["The potential feels no long-range field, and it sets where the ions near the interface end up, and so the interface's dipole. Melting eight pairs again in r²SCAN moved their mean barriers by up to 0.7 eV, and the standard errors leave that out.", "A stack has a gap if r²SCAN gives it over 0.3 eV at its one k-point. The others are averaged in, and the mean is unsound if they are the majority.", "By our own rule, a cell is partly crystallised if its cations' strongest Bragg peak is over half a perfect crystal's. Glassy ones have 0.15 to 0.4 of it, and some lie between.", "The hybrid's gaps of these glasses can miss those of real films by about 2 eV either way. Silica's is 9.9 eV against a measured 8.9 (Afanas'ev and Stesmans, 2000)."], "why_null": "On silicon, melts by this potential put the conduction edges of Al₂O₃, AlN and ZrO₂ 0.9 to 1.7 eV below those from internal photoemission, so such melts' barriers are left null where the cations are mostly Al or mostly Zr.", "against_photoemission": "This very pair wasn't compared. In the check's AlN on Si, the insulator's conduction edge over the channel's valence edge is 1.70 eV below one group's measured value, and the barrier for holes is 0.53 eV below what follows from that group's gap of the insulator. Nitrogen moves the valence edge, and this design may miss by another amount.", "this_stack": {"electron_barrier_ev": null, "hole_barrier_ev": null, "r2scan_gap_at_one_k_point_ev": 0.069}, "mean_of_all_stacks": {"electron_barrier_ev": null, "hole_barrier_ev": null, "percent_with_a_gap": 60.0}, "partly_crystallised": false, "strongest_bragg_peak_of_the_cations": 0.175, "mean_atom_of_the_channel_faces": {"bonds_to_insulator_anions": 1.75, "bonds_to_insulator_cations": 0.188, "bonds_along_the_face": 0.25, "share_with_under_four_bonds": 0.125}, "largest_force_left_ev_angstrom": 0.095, "quench_ps": 13.8, "structure_from_learned_potential": {"lattice_angstrom": [[10.88, 0.0, 0.0], [0.0, 10.88, 0.0], [0.0, 0.0, 32.354]], "sites_fractional": [["Si", 0.9787, 0.9498, 0.421], ["Si", 0.2824, 0.2523, 0.43], ["Si", 0.9804, 0.473, 0.4222], ["Si", 0.279, 0.7534, 0.4215], ["Si", 0.4907, 0.9724, 0.4222], ["Si", 0.7619, 0.2673, 0.4218], ["Si", 0.4908, 0.4638, 0.4239], ["Si", 0.799, 0.8049, 0.4185], ["Si", 0.1281, 0.3584, 0.3837], ["Si", 0.381, 0.1204, 0.3809], ["Si", 0.1308, 0.8626, 0.3783], ["Si", 0.3834, 0.6108, 0.3803], ["Si", 0.6283, 0.3714, 0.376], ["Si", 0.8823, 0.1194, 0.3834], ["Si", 0.6357, 0.8789, 0.3769], ["Si", 0.8787, 0.6277, 0.3813], ["Si", 0.0017, 0.2456, 0.3384], ["Si", 0.2507, 0.0005, 0.3379], ["Si", 0.0013, 0.7461, 0.3361], ["Si", 0.2468, 0.4934, 0.3391], ["Si", 0.4992, 0.246, 0.3365], ["Si", 0.7551, 0.0074, 0.3365], ["Si", 0.5032, 0.7468, 0.338], ["Si", 0.7511, 0.5053, 0.337], ["Si", 0.125, 0.125, 0.2942], ["Si", 0.375, 0.375, 0.2942], ["Si", 0.125, 0.625, 0.2942], ["Si", 0.375, 0.875, 0.2942], ["Si", 0.625, 0.125, 0.2942], ["Si", 0.875, 0.375, 0.2942], ["Si", 0.625, 0.625, 0.2942], ["Si", 0.875, 0.875, 0.2942], ["Si", 0.0, 0.0, 0.2522], ["Si", 0.25, 0.25, 0.2522], ["Si", 0.0, 0.5, 0.2522], ["Si", 0.25, 0.75, 0.2522], ["Si", 0.5, 0.0, 0.2522], ["Si", 0.75, 0.25, 0.2522], ["Si", 0.5, 0.5, 0.2522], ["Si", 0.75, 0.75, 0.2522], ["Si", 0.125, 0.375, 0.2102], ["Si", 0.375, 0.125, 0.2102], ["Si", 0.125, 0.875, 0.2102], ["Si", 0.375, 0.625, 0.2102], ["Si", 0.625, 0.375, 0.2102], ["Si", 0.875, 0.125, 0.2102], ["Si", 0.625, 0.875, 0.2102], ["Si", 0.875, 0.625, 0.2102], ["Si", 0.0, 0.25, 0.1681], ["Si", 0.25, 0.0, 0.1681], ["Si", 0.0, 0.75, 0.1681], ["Si", 0.25, 0.5, 0.1681], ["Si", 0.5, 0.25, 0.1681], ["Si", 0.75, 0.0, 0.1681], ["Si", 0.5, 0.75, 0.1681], ["Si", 0.75, 0.5, 0.1681], ["Si", 0.125, 0.125, 0.1261], ["Si", 0.375, 0.375, 0.1261], ["Si", 0.125, 0.625, 0.1261], ["Si", 0.375, 0.875, 0.1261], ["Si", 0.625, 0.125, 0.1261], ["Si", 0.875, 0.375, 0.1261], ["Si", 0.625, 0.625, 0.1261], ["Si", 0.875, 0.875, 0.1261], ["Si", 0.9957, 0.0084, 0.0846], ["Si", 0.2386, 0.2566, 0.0857], ["Si", 0.0013, 0.506, 0.0829], ["Si", 0.2475, 0.7534, 0.0793], ["Si", 0.4996, 0.0021, 0.0866], ["Si", 0.7439, 0.2547, 0.0855], ["Si", 0.4944, 0.5111, 0.0797], ["Si", 0.7476, 0.7533, 0.08], ["Si", 0.1197, 0.3753, 0.0395], ["Si", 0.372, 0.1316, 0.0507], ["Si", 0.1263, 0.9006, 0.041], ["Si", 0.3703, 0.6361, 0.0307], ["Si", 0.6302, 0.3816, 0.0416], ["Si", 0.8728, 0.1393, 0.0432], ["Si", 0.6149, 0.8917, 0.0395], ["Si", 0.8964, 0.6442, 0.0382], ["Si", 0.9417, 0.3029, 0.0017], ["Si", 0.2689, 0.0222, 0.9996], ["Si", 0.9975, 0.8227, 0.989], ["Si", 0.2634, 0.4604, 0.9924], ["Si", 0.4782, 0.2592, 0.0071], ["Si", 0.7681, 0.0025, 0.0004], ["Si", 0.4706, 0.8175, 0.9878], ["Si", 0.8019, 0.4765, 0.0061], ["N", 0.0636, 0.9874, 0.67], ["Al", 0.2415, 0.8715, 0.9266], ["Al", 0.7493, 0.5029, 0.5641], ["Al", 0.1519, 0.1273, 0.6841], ["N", 0.4539, 0.9493, 0.8107], ["Al", 0.0797, 0.8352, 0.6363], ["Al", 0.2746, 0.2637, 0.7579], ["O", 0.1458, 0.2478, 0.6446], ["N", 0.287, 0.9289, 0.5199], ["Al", 0.2867, 0.7273, 0.7528], ["O", 0.0083, 0.3389, 0.5817], ["O", 0.0511, 0.5202, 0.4622], ["Al", 0.1001, 0.2017, 0.592], ["Al", 0.8477, 0.9891, 0.5535], ["N", 0.777, 0.5738, 0.5105], ["N", 0.395, 0.853, 0.4322], ["N", 0.7682, 0.3457, 0.5433], ["Al", 0.3953, 0.3141, 0.8489], ["O", 0.3626, 0.4362, 0.5433], ["Al", 0.2818, 0.5543, 0.5742], ["N", 0.2512, 0.8875, 0.7358], ["N", 0.159, 0.0159, 0.8103], ["N", 0.2785, 0.3228, 0.8099], ["Al", 0.0815, 0.8547, 0.8027], ["N", 0.8955, 0.1229, 0.7949], ["Al", 0.5427, 0.6866, 0.5698], ["Al", 0.9756, 0.8578, 0.8989], ["Al", 0.057, 0.3748, 0.919], ["Al", 0.5383, 0.7973, 0.8029], ["Al", 0.7506, 0.2321, 0.677], ["N", 0.185, 0.4745, 0.9465], ["N", 0.5986, 0.5341, 0.5856], ["O", 0.447, 0.7313, 0.7614], ["Al", 0.7793, 0.6403, 0.7786], ["N", 0.379, 0.3687, 0.4445], ["N", 0.0129, 0.4317, 0.8003], ["Al", 0.2597, 0.1862, 0.9186], ["N", 0.8242, 0.3071, 0.7252], ["O", 0.8443, 0.8252, 0.5494], ["N", 0.8717, 0.5841, 0.5971], ["Al", 0.6499, 0.024, 0.6944], ["N", 0.7846, 0.0743, 0.6627], ["Al", 0.5538, 0.7404, 0.7164], ["N", 0.4053, 0.2783, 0.6201], ["Al", 0.5517, 0.2979, 0.6438], ["N", 0.5401, 0.3936, 0.8401], ["Al", 0.3114, 0.8596, 0.5766], ["N", 0.6371, 0.2239, 0.7944], ["Al", 0.0434, 0.0821, 0.7727], ["Al", 0.9964, 0.346, 0.742], ["O", 0.5722, 0.4504, 0.7399], ["Al", 0.6339, 0.2376, 0.8513], ["Al", 0.9188, 0.0142, 0.6399], ["N", 0.0773, 0.8324, 0.9438], ["N", 0.398, 0.3773, 0.9848], ["Al", 0.0575, 0.5722, 0.7702], ["N", 0.5417, 0.0064, 0.4698], ["Al", 0.0813, 0.8734, 0.7142], ["O", 0.158, 0.8535, 0.5915], ["N", 0.2988, 0.7359, 0.8945], ["N", 0.3412, 0.9022, 0.9741], ["O", 0.0211, 0.7464, 0.5006], ["N", 0.2563, 0.519, 0.6372], ["O", 0.7887, 0.5054, 0.9555], ["O", 0.8412, 0.6588, 0.8289], ["N", 0.5349, 0.8917, 0.6875], ["O", 0.7745, 0.5872, 0.6928], ["O", 0.5099, 0.1569, 0.9717], ["O", 0.0607, 0.7979, 0.8554], ["Al", 0.5735, 0.5377, 0.8661], ["N", 0.9442, 0.1024, 0.5852], ["Al", 0.0083, 0.5057, 0.5783], ["Al", 0.1232, 0.0822, 0.8641], ["Al", 0.6374, 0.6459, 0.4871], ["N", 0.6913, 0.0294, 0.749], ["N", 0.9833, 0.9128, 0.7591], ["Al", 0.7407, 0.404, 0.4901], ["Al", 0.7492, 0.7742, 0.8543], ["N", 0.2689, 0.0238, 0.8927], ["Al", 0.3072, 0.9943, 0.7785], ["N", 0.7138, 0.0328, 0.5273], ["O", 0.8588, 0.3873, 0.4391], ["Al", 0.5469, 0.0812, 0.7796], ["N", 0.7362, 0.0449, 0.9479], ["Al", 0.1237, 0.6162, 0.4971], ["Al", 0.3503, 0.1021, 0.6164], ["N", 0.5622, 0.798, 0.9442], ["N", 0.2422, 0.7223, 0.4729], ["N", 0.3777, 0.6946, 0.5848], ["Al", 0.607, 0.1415, 0.4998], ["Al", 0.6073, 0.1534, 0.9283], ["Al", 0.1669, 0.5809, 0.6842], ["O", 0.3022, 0.783, 0.6624], ["Al", 0.3515, 0.9176, 0.6871], ["Al", 0.6116, 0.39, 0.7891], ["N", 0.5782, 0.7106, 0.8516], ["Al", 0.5504, 0.8816, 0.629], ["N", 0.1656, 0.6986, 0.7924], ["Al", 0.3111, 0.1042, 0.5157], ["O", 0.9201, 0.6557, 0.7541], ["Al", 0.8765, 0.1314, 0.9221], ["Al", 0.1424, 0.862, 0.4938], ["O", 0.2184, 0.1311, 0.9685], ["Al", 0.8782, 0.4897, 0.8355], ["N", 0.769, 0.9225, 0.8301], ["N", 0.0499, 0.4922, 0.7153], ["Al", 0.7715, 0.1854, 0.7635], ["Al", 0.8452, 0.0715, 0.8468], ["Al", 0.7172, 0.4408, 0.709], ["Al", 0.7276, 0.8525, 0.9432], ["Al", 0.8407, 0.5935, 0.9118], ["Al", 0.8742, 0.252, 0.5677], ["Al", 0.7911, 0.3669, 0.9139], ["N", 0.0613, 0.7233, 0.6815], ["Al", 0.8196, 0.7477, 0.5987], ["O", 0.6656, 0.7454, 0.7619], ["N", 0.6849, 0.3889, 0.6553], ["N", 0.2488, 0.1646, 0.5685], ["N", 0.1118, 0.2049, 0.7374], ["N", 0.3457, 0.3403, 0.7064], ["Al", 0.9346, 0.6187, 0.7004], ["Al", 0.3936, 0.8261, 0.4898], ["Al", 0.3764, 0.286, 0.5648], ["N", 0.565, 0.4964, 0.4713], ["N", 0.4285, 0.9605, 0.6024], ["Al", 0.4766, 0.395, 0.9343], ["Al", 0.1865, 0.6884, 0.8506], ["Al", 0.1428, 0.3791, 0.8376], ["O", 0.2914, 0.5905, 0.7223], ["N", 0.3142, 0.08, 0.6728], ["N", 0.5775, 0.1805, 0.684], ["Al", 0.6452, 0.9008, 0.4991], ["N", 0.9677, 0.0277, 0.8865], ["N", 0.7455, 0.783, 0.468], ["N", 0.8246, 0.7641, 0.906], ["N", 0.5404, 0.7624, 0.5156], ["N", 0.5109, 0.6098, 0.6777], ["O", 0.7268, 0.5068, 0.8807], ["N", 0.653, 0.761, 0.6117], ["N", 0.1353, 0.5585, 0.5491], ["O", 0.7498, 0.4816, 0.7926], ["O", 0.6278, 0.3246, 0.9299], ["Al", 0.4205, 0.1796, 0.7032], ["N", 0.4584, 0.5464, 0.9096], ["Al", 0.8631, 0.7211, 0.5066], ["N", 0.6867, 0.2531, 0.466], ["N", 0.5244, 0.1351, 0.8765], ["O", 0.0453, 0.9655, 0.4663], ["Al", 0.6479, 0.5693, 0.6391], ["Al", 0.2784, 0.3535, 0.6524], ["N", 0.1303, 0.2552, 0.8829], ["Al", 0.3753, 0.6542, 0.6417], ["N", 0.8469, 0.8701, 0.9866], ["O", 0.9149, 0.8559, 0.6243], ["Al", 0.4154, 0.0198, 0.8624], ["Al", 0.8221, 0.9551, 0.777], ["N", 0.4616, 0.2192, 0.5208], ["N", 0.9308, 0.2772, 0.9486], ["Al", 0.4475, 0.3814, 0.4973], ["Al", 0.4752, 0.7194, 0.902], ["Al", 0.4282, 0.493, 0.713], ["O", 0.244, 0.1714, 0.4701], ["N", 0.7803, 0.2107, 0.8796], ["O", 0.3677, 0.3063, 0.9034], ["N", 0.9419, 0.4685, 0.8898], ["N", 0.3921, 0.1295, 0.757], ["Al", 0.283, 0.5589, 0.909], ["O", 0.1989, 0.5273, 0.8618]]}, "structure_after_r2scan": {"lattice_angstrom": [[10.88, 0.0, 0.0], [0.0, 10.88, 0.0], [0.0, 0.0, 32.354]], "sites_fractional": [["Si", 0.9731, 0.9476, 0.4217], ["Si", 0.2789, 0.2472, 0.4299], ["Si", 0.9805, 0.4697, 0.4208], ["Si", 0.2737, 0.7517, 0.4218], ["Si", 0.4862, 0.9682, 0.423], ["Si", 0.7622, 0.268, 0.4229], ["Si", 0.4865, 0.4604, 0.4246], ["Si", 0.7952, 0.8032, 0.4195], ["Si", 0.1291, 0.3567, 0.382], ["Si", 0.3791, 0.1176, 0.3798], ["Si", 0.1267, 0.8629, 0.3785], ["Si", 0.3811, 0.6093, 0.3806], ["Si", 0.6256, 0.37, 0.3766], ["Si", 0.8784, 0.1169, 0.3839], ["Si", 0.6323, 0.8745, 0.3759], ["Si", 0.8756, 0.627, 0.3807], ["Si", 0.999, 0.2431, 0.3387], ["Si", 0.2483, 0.9978, 0.338], ["Si", 0.9996, 0.7453, 0.3361], ["Si", 0.2471, 0.4925, 0.3387], ["Si", 0.4982, 0.2454, 0.3366], ["Si", 0.7526, 0.0051, 0.3366], ["Si", 0.5, 0.7445, 0.3379], ["Si", 0.7491, 0.503, 0.3374], ["Si", 0.125, 0.125, 0.2942], ["Si", 0.375, 0.375, 0.2942], ["Si", 0.125, 0.625, 0.2942], ["Si", 0.375, 0.875, 0.2942], ["Si", 0.625, 0.125, 0.2942], ["Si", 0.875, 0.375, 0.2942], ["Si", 0.625, 0.625, 0.2942], ["Si", 0.875, 0.875, 0.2942], ["Si", 0.0, 0.0, 0.2522], ["Si", 0.25, 0.25, 0.2522], ["Si", 0.0, 0.5, 0.2522], ["Si", 0.25, 0.75, 0.2522], ["Si", 0.5, 0.0, 0.2522], ["Si", 0.75, 0.25, 0.2522], ["Si", 0.5, 0.5, 0.2522], ["Si", 0.75, 0.75, 0.2522], ["Si", 0.125, 0.375, 0.2102], ["Si", 0.375, 0.125, 0.2102], ["Si", 0.125, 0.875, 0.2102], ["Si", 0.375, 0.625, 0.2102], ["Si", 0.625, 0.375, 0.2102], ["Si", 0.875, 0.125, 0.2102], ["Si", 0.625, 0.875, 0.2102], ["Si", 0.875, 0.625, 0.2102], ["Si", 0.0, 0.25, 0.1681], ["Si", 0.25, 0.0, 0.1681], ["Si", 0.0, 0.75, 0.1681], ["Si", 0.25, 0.5, 0.1681], ["Si", 0.5, 0.25, 0.1681], ["Si", 0.75, 0.0, 0.1681], ["Si", 0.5, 0.75, 0.1681], ["Si", 0.75, 0.5, 0.1681], ["Si", 0.125, 0.125, 0.1261], ["Si", 0.375, 0.375, 0.1261], ["Si", 0.125, 0.625, 0.1261], ["Si", 0.375, 0.875, 0.1261], ["Si", 0.625, 0.125, 0.1261], ["Si", 0.875, 0.375, 0.1261], ["Si", 0.625, 0.625, 0.1261], ["Si", 0.875, 0.875, 0.1261], ["Si", 0.9966, 0.007, 0.0845], ["Si", 0.2377, 0.257, 0.0861], ["Si", 0.0018, 0.5067, 0.0826], ["Si", 0.2482, 0.7528, 0.0795], ["Si", 0.4986, 0.0014, 0.0865], ["Si", 0.7437, 0.2542, 0.0856], ["Si", 0.4942, 0.5104, 0.0801], ["Si", 0.747, 0.7533, 0.0803], ["Si", 0.1183, 0.3734, 0.0398], ["Si", 0.3689, 0.1302, 0.0514], ["Si", 0.127, 0.8977, 0.0412], ["Si", 0.3684, 0.6329, 0.0309], ["Si", 0.6287, 0.3814, 0.042], ["Si", 0.8724, 0.1366, 0.0439], ["Si", 0.6144, 0.889, 0.0398], ["Si", 0.8933, 0.6432, 0.0381], ["Si", 0.9409, 0.2991, 0.0023], ["Si", 0.2684, 0.0216, 0.9994], ["Si", 0.997, 0.8141, 0.9899], ["Si", 0.263, 0.455, 0.9925], ["Si", 0.4789, 0.2569, 0.0084], ["Si", 0.7689, 0.9974, 0.0014], ["Si", 0.469, 0.8142, 0.9882], ["Si", 0.8007, 0.4718, 0.0062], ["N", 0.0545, 0.9815, 0.6701], ["Al", 0.2373, 0.868, 0.9263], ["Al", 0.7432, 0.5026, 0.5663], ["Al", 0.1423, 0.1219, 0.684], ["N", 0.446, 0.9439, 0.8111], ["Al", 0.0668, 0.8302, 0.6363], ["Al", 0.2634, 0.2603, 0.7571], ["O", 0.1372, 0.2414, 0.6441], ["N", 0.2791, 0.923, 0.5199], ["Al", 0.2761, 0.7214, 0.7526], ["O", 0.9987, 0.3345, 0.5809], ["O", 0.0498, 0.5146, 0.4611], ["Al", 0.0903, 0.1972, 0.5914], ["Al", 0.838, 0.984, 0.5552], ["N", 0.769, 0.5689, 0.5113], ["N", 0.3888, 0.8517, 0.4331], ["N", 0.7528, 0.3431, 0.5471], ["Al", 0.3763, 0.3342, 0.8475], ["O", 0.357, 0.431, 0.5436], ["Al", 0.2748, 0.5491, 0.5742], ["N", 0.2419, 0.8827, 0.7361], ["N", 0.1501, 0.011, 0.8103], ["N", 0.2644, 0.3298, 0.8076], ["Al", 0.072, 0.85, 0.803], ["N", 0.8878, 0.1176, 0.795], ["Al", 0.5354, 0.6874, 0.5709], ["Al", 0.9715, 0.8535, 0.8995], ["Al", 0.0542, 0.371, 0.9192], ["Al", 0.5291, 0.7907, 0.8029], ["Al", 0.7385, 0.2264, 0.6784], ["N", 0.1838, 0.4689, 0.9467], ["N", 0.5936, 0.5366, 0.5879], ["O", 0.4362, 0.7245, 0.7618], ["Al", 0.7699, 0.6363, 0.7791], ["N", 0.3742, 0.3642, 0.4438], ["N", 0.9998, 0.4277, 0.8001], ["Al", 0.2559, 0.1815, 0.9172], ["N", 0.8126, 0.3012, 0.7262], ["O", 0.837, 0.8208, 0.5494], ["N", 0.8679, 0.583, 0.5971], ["Al", 0.6411, 0.0182, 0.6956], ["N", 0.7748, 0.0705, 0.6636], ["Al", 0.5432, 0.735, 0.7165], ["N", 0.3967, 0.2711, 0.6198], ["Al", 0.541, 0.2888, 0.6446], ["N", 0.5302, 0.3909, 0.8405], ["Al", 0.3015, 0.8551, 0.5771], ["N", 0.628, 0.2174, 0.7965], ["Al", 0.0348, 0.0765, 0.7725], ["Al", 0.985, 0.3404, 0.7421], ["O", 0.5608, 0.4431, 0.7409], ["Al", 0.6238, 0.2284, 0.8539], ["Al", 0.9094, 0.0119, 0.6407], ["N", 0.0748, 0.8278, 0.9443], ["N", 0.3965, 0.3709, 0.9844], ["Al", 0.0462, 0.5676, 0.7699], ["N", 0.5457, 0.007, 0.4682], ["Al", 0.0724, 0.8684, 0.7143], ["O", 0.1483, 0.8483, 0.5921], ["N", 0.295, 0.7319, 0.8941], ["N", 0.3399, 0.9005, 0.9744], ["O", 0.0142, 0.7395, 0.5], ["N", 0.2481, 0.5134, 0.6371], ["O", 0.7845, 0.4996, 0.9556], ["O", 0.8339, 0.6544, 0.829], ["N", 0.5253, 0.8869, 0.6879], ["O", 0.7627, 0.5799, 0.6918], ["O", 0.5151, 0.152, 0.9748], ["O", 0.0566, 0.7933, 0.856], ["Al", 0.5703, 0.5339, 0.8663], ["N", 0.9348, 0.0989, 0.5858], ["Al", 0.0022, 0.5016, 0.5782], ["Al", 0.1172, 0.0767, 0.864], ["Al", 0.6307, 0.643, 0.4877], ["N", 0.6818, 0.0238, 0.7503], ["N", 0.9747, 0.9081, 0.7591], ["Al", 0.7252, 0.4024, 0.4941], ["Al", 0.7441, 0.7706, 0.8549], ["N", 0.2637, 0.0193, 0.8923], ["Al", 0.2982, 0.9891, 0.7791], ["N", 0.7045, 0.0307, 0.5294], ["O", 0.8636, 0.3809, 0.4357], ["Al", 0.5374, 0.0764, 0.7806], ["N", 0.7376, 0.0388, 0.9489], ["Al", 0.118, 0.6103, 0.4969], ["Al", 0.3395, 0.0975, 0.6167], ["N", 0.559, 0.7941, 0.9443], ["N", 0.2363, 0.7173, 0.4729], ["N", 0.3691, 0.6903, 0.585], ["Al", 0.6028, 0.14, 0.5], ["Al", 0.6066, 0.1427, 0.9308], ["Al", 0.1569, 0.5743, 0.684], ["O", 0.296, 0.7759, 0.6636], ["Al", 0.3423, 0.9119, 0.6873], ["Al", 0.6035, 0.3829, 0.79], ["N", 0.5732, 0.7062, 0.8518], ["Al", 0.5411, 0.8829, 0.6292], ["N", 0.1548, 0.6932, 0.7923], ["Al", 0.3032, 0.0984, 0.5157], ["O", 0.9085, 0.65, 0.7533], ["Al", 0.8738, 0.1278, 0.9224], ["Al", 0.1342, 0.8565, 0.4942], ["O", 0.2197, 0.1296, 0.968], ["Al", 0.868, 0.4859, 0.8362], ["N", 0.767, 0.9178, 0.831], ["N", 0.0384, 0.4863, 0.7149], ["Al", 0.7614, 0.1793, 0.7648], ["Al", 0.8401, 0.0676, 0.8474], ["Al", 0.7068, 0.434, 0.7106], ["Al", 0.725, 0.8482, 0.944], ["Al", 0.8378, 0.5881, 0.9122], ["Al", 0.862, 0.248, 0.5692], ["Al", 0.7875, 0.3604, 0.9132], ["N", 0.0515, 0.7178, 0.6815], ["Al", 0.8092, 0.745, 0.5989], ["O", 0.6547, 0.7388, 0.7623], ["N", 0.6725, 0.3814, 0.6568], ["N", 0.2397, 0.1597, 0.5679], ["N", 0.1018, 0.2, 0.737], ["N", 0.3369, 0.334, 0.7059], ["Al", 0.9237, 0.6129, 0.6997], ["Al", 0.3839, 0.8164, 0.4908], ["Al", 0.3682, 0.2795, 0.5645], ["N", 0.5576, 0.4924, 0.4724], ["N", 0.4174, 0.9571, 0.6023], ["Al", 0.473, 0.387, 0.9332], ["Al", 0.1809, 0.6837, 0.8503], ["Al", 0.128, 0.3774, 0.8371], ["O", 0.2802, 0.5832, 0.7226], ["N", 0.3042, 0.0741, 0.6732], ["N", 0.567, 0.1727, 0.6848], ["Al", 0.6391, 0.8983, 0.4998], ["N", 0.9636, 0.0233, 0.8871], ["N", 0.7392, 0.7791, 0.4686], ["N", 0.8209, 0.7588, 0.9066], ["N", 0.5329, 0.7592, 0.5155], ["N", 0.5008, 0.6029, 0.6784], ["O", 0.7237, 0.5005, 0.8804], ["N", 0.644, 0.7677, 0.6102], ["N", 0.1291, 0.5531, 0.5488], ["O", 0.7392, 0.4778, 0.7929], ["O", 0.6237, 0.317, 0.9289], ["Al", 0.4104, 0.1722, 0.7039], ["N", 0.4538, 0.5412, 0.9095], ["Al", 0.8564, 0.7159, 0.5073], ["N", 0.688, 0.2534, 0.4675], ["N", 0.5309, 0.1128, 0.8804], ["O", 0.0375, 0.9615, 0.4673], ["Al", 0.637, 0.5554, 0.6424], ["Al", 0.2699, 0.3472, 0.6519], ["N", 0.1264, 0.2516, 0.8821], ["Al", 0.3666, 0.649, 0.6418], ["N", 0.8473, 0.865, 0.9875], ["O", 0.9032, 0.8539, 0.6246], ["Al", 0.4138, 0.0114, 0.8638], ["Al", 0.8148, 0.9515, 0.7778], ["N", 0.4528, 0.214, 0.5201], ["N", 0.9287, 0.2729, 0.9488], ["Al", 0.439, 0.3764, 0.4975], ["Al", 0.4714, 0.7146, 0.9022], ["Al", 0.4175, 0.4866, 0.7135], ["O", 0.2389, 0.1643, 0.4691], ["N", 0.779, 0.2081, 0.8794], ["O", 0.3656, 0.2986, 0.9014], ["N", 0.9393, 0.4649, 0.8899], ["N", 0.3818, 0.1258, 0.758], ["Al", 0.2787, 0.5574, 0.9095], ["O", 0.1956, 0.5229, 0.8619]]}, "definitions": "The barrier for holes is the channel's valence edge less the insulator's, and that for electrons is the insulator's conduction edge less the channel's. By our own rule, the glass's valence edge passes over one filled level for every 20 anions, which in oxides usually puts it 0.2 to 0.7 eV under the highest, and with nitrogen can put it further. Its conduction edge passes over up to as many empty levels that are spread over fewer than ten atoms.", "run_times": ["r²SCAN and HSE06 on the channel's crystal in our DFT code (8 atoms): 26 s on 16 vCPUs (Intel Xeon).", "melt, quench and vibrations of the glass with PET-MAD, 6 runs (135 atoms): 2,981 to 3,969 s each on 4 vCPUs (AMD EPYC).", "r²SCAN relaxation of the glass in our DFT code, 6 runs (135 atoms): 101 to 313 s each on 16 vCPUs (AMD EPYC, Intel Xeon).", "levels of the glass in our DFT code, once with HSE06 and twice with dielectric-dependent PBE0, 6 runs (135 atoms): 125 to 267 s each on 16 vCPUs (AMD EPYC).", "melt and quench of the insulator on the channel with PET-MAD, 10 runs (256 atoms): 643 to 3,160 s each on 16 vCPUs (AMD EPYC, Intel Xeon).", "r²SCAN relaxation of the stack in our DFT code, 10 runs (256 atoms): 83 to 354 s each on 16 vCPUs (AMD EPYC, Intel Xeon)."]}